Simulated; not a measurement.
{"formula": "Rh4Zn3Ga", "space_group": "I4/mmm", "property": "relaxed structure and formation energy", "method": {"name": "r²SCAN", "program": "dft", "known_error": "On alloys and other crystals with few anions or none in our tests, it missed measured formation enthalpies by 0.05 eV per atom and volumes by 1.5% on average. Its competing phases and elements may have used any of our builds. Put on one zero, their energies agreed within 0.13 meV per atom in nine of ten, but about one magnetic run in fifty ended in another state."}, "notes": ["A learned potential took the relaxation's first steps, and DFT finished it. No distortion of lower symmetry was looked for, except any that an order of spins or orbitals brings, so the crystal may be unstable against one.", "The hull is built from a list of measured and predicted phases of these elements, in the same method. Most of those were relaxed by a learned potential and then loosely by DFT, which in a few left the potential's cell as it was.", "In our tests the cohesive energies of 22 transition metals missed by 0.4 eV per atom on average, and a compound carries its elements' errors in proportion.", "The states at the Fermi level are averaged over about 0.1 eV.", "A label such as Zn1 counts that element's sites, in the structure's order.", "The formation energy is relative to fcc Rh, hcp Zn and α-Ga."], "structure": {"cell": {"a": 4.222, "c": 11.947}, "sites": [["Rh", "8g", 0, 0.5, 0.1238], ["Zn", "2a", 0, 0, 0], ["Zn", "4e", 0, 0, 0.2483], ["Ga", "2b", 0, 0, 0.5]], "relaxed_in": "r²SCAN", "before_relaxation": {"source": "a calculated one from the Alexandria database", "space_group": "I4/mmm", "cell": {"a": 4.272, "c": 12.093}, "sites": [["Rh", "8g", 0, 0.5, 0.1237], ["Zn", "2a", 0, 0, 0], ["Zn", "4e", 0, 0, 0.2483], ["Ga", "2b", 0, 0, 0.5]]}}, "values": {"formation_energy_eV_per_atom": -0.566, "energy_above_hull_meV_per_atom": 0, "cohesive_energy_eV_per_atom": 4.19, "band_gap_eV": 0.0, "states_at_fermi_level_per_eV_per_atom": 0.37, "unenhanced_sommerfeld_coefficient_mJ_per_K2_per_mol_of_atoms": 0.88, "density_g_per_cm3": 10.56, "volume_Å3_per_atom": 13.31, "magnetic_order": "none", "dimensions_of_bonding": 3, "is_polar": false, "nearest_neighbours_Å": {"Rh–Ga": 2.58, "Rh–Zn": 2.58}, "neighbours": {"Rh": "6 Zn (4 at 2.58 and 2 at 2.61 Å), 2 Ga at 2.58 Å and 6 Rh (1 at 2.96, 4 at 2.99 and 1 at 3.01 Å)", "Zn1": "8 Rh at 2.58 Å, 2 Zn at 2.97 Å and 4 Ga at 2.99 Å", "Zn2": "8 Rh (4 at 2.58 and 4 at 2.61 Å), 5 Zn (1 at 2.97 and 4 at 2.99 Å) and 1 Ga at 3.01 Å", "Ga": "8 Rh at 2.58 Å and 6 Zn (4 at 2.99 and 2 at 3.01 Å)"}, "lowest_mixture_of_other_formulas": [{"formula": "Rh6Zn5Ga", "space_group": "Cmmm", "share_of_atoms": 0.5, "formation_energy_eV_per_atom": -0.525, "structure_is_from": "Alexandria"}, {"formula": "Rh3Zn2Ga", "space_group": "P-3m1", "share_of_atoms": 0.5, "formation_energy_eV_per_atom": -0.604, "structure_is_by_analogy": true}], "energy_above_that_mixture_meV_per_atom": -2}, "notes_on_the_results": {"notes": ["Another structure of this formula, one from OQMD in space group P4/mmm, lies 1 meV per atom above the crystal, which counts as a tie, and has nearly the same volume.", "No lower state came from starting with parallel spins."]}, "run_times": {"relaxation_and_ground_state": ["The learned potential PET-MAD, first guess at the structure, which DFT may not use (8 atoms): 11 s on 4 vCPUs (AMD EPYC).", "r²SCAN single point, 5 runs (8 atoms): from 6 s (288 k-points, light settings) to 20 s (288 k-points, spin-polarised, light settings) on 4 vCPUs (AMD EPYC), summing to 58 s.", "r²SCAN relaxation (8 atoms, 400 k-points, 5 steps): 12 s on 4 vCPUs (AMD EPYC).", "r²SCAN single point with band energies (8 atoms, 400 k-points, bands at 184 k-points): 34 s on 4 vCPUs (AMD EPYC).", "Together these used 7.7 vCPU-minutes."]}}